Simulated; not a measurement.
{"formula": "TlIn3S5", "space_group": "C2/m", "property": "effective masses", "method": {"name": "r²SCAN without spin–orbit coupling or phonons, as the bare bands' conductivity masses, averaged over each edge's carriers at 300 K", "program": "The DFT code and BoltzTraP2 26.3.1", "known_error": "In our tests against HSE06 with spin–orbit coupling, r²SCAN's mean masses were 8% off for the electrons of 12 semiconductors and 13% off for the holes of nine, which were mostly too light."}, "notes": ["A carrier's mass is the harmonic mean over directions.", "The distance to the next band is the least at one k-point, among the states within 0.1 eV of the edge.", "Spin–orbit coupling on its heavy atoms can change the masses markedly.", "Coordinates of k are in the reciprocal axes of the conventional cell.", "The remaining notes are on the crystal's structure and ground state.", "The gap in r²SCAN is typically 20 to 30% too narrow, by our tests."], "values": {"electron_mass_mₑ": 0.74, "electron_masses_by_direction_mₑ": {"along b": 0.36, "along [10−1]": 0.92, "at 21° from the normal to the ab plane": 5.8}, "electron_density_of_states_mass_mₑ": 1.2, "effective_density_of_conduction_states_at_300_K_per_cm3": 3.1e+19, "conduction_bottom_at": "Γ", "distance_to_the_next_conduction_band_eV": 0.37, "hole_mass_mₑ": 1.5, "hole_masses_by_direction_mₑ": {"along c": 1.0, "along b": 1.1, "normal to the bc plane": 5.6}, "hole_density_of_states_mass_mₑ": 3.5, "effective_density_of_valence_states_at_300_K_per_cm3": 1.6e+20, "valence_top_at": "near k = (0, 0.05, 0.5)", "distance_to_the_next_valence_band_eV": 0.04}, "structure": {"cell": {"a": 20.585, "b": 3.86, "c": 12.926, "beta": 121.52}, "sites": [["Tl", "4i", 0.2372, 0, 0.2987], ["In", "2a", 0, 0, 0], ["In", "2c", 0, 0, 0.5], ["In", "4i", 0.3374, 0, 0.0986], ["In", "4i", 0.4537, 0, 0.6947], ["S", "4i", 0.0725, 0, 0.8894], ["S", "4i", 0.113, 0, 0.4498], ["S", "4i", 0.239, 0, 0.8709], ["S", "4i", 0.4128, 0, 0.8442], ["S", "4i", 0.4357, 0, 0.3435]], "relaxed_in": "r²SCAN", "starting_structure": "a measured one from the Crystallography Open Database"}, "ground_state": {"method": "r²SCAN", "program": "dft", "energy_above_hull_meV_per_atom": 0, "magnetic_order": "none"}, "run_times": {"this_property": ["r²SCAN single point with band energies, 5 runs (18 atoms, 24 k-points): from 8 s (bands at 43 k-points) to 28 s (bands at 320 k-points) on 16 vCPUs (AMD EPYC), summing to 1.8 min.", "BoltzTraP2, band interpolation and Boltzmann transport (18 atoms, 11 bands, 553 irreducible k-points): 6 s on 4 vCPUs (AMD EPYC).", "Together these used 29 vCPU-minutes."]}}